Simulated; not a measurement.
{"what": "One He atom of 8 eV hits bare W(100), along the normal, as an ion from a plasma would", "aimed_at": "point 5 of an evenly scattered sequence", "series": "Other records change one of the energy, the projectile, the angle, the aim and the surface.", "method": "Born–Oppenheimer dynamics on r²SCAN forces from plane-wave PAW DFT in VASP, at a cutoff of 400 eV, with the PAW files W_sv_GW and He_GW, one k-point off Γ, Gaussian smearing of 0.2 eV and no dipole correction. Our script moved the atoms by velocity Verlet, with a varying time step. The slab was relaxed in r²SCAN, to forces of 0.04 eV/Å, and starts at rest, with no thermal or zero-point motion. The He arrives as a neutral atom with 8 eV far from the surface, and stands for an ion that has been neutralised on its way in. The atoms at the slab's back are on weak springs, with friction and a mass of at least 16 daltons, so that they take up the shock as a deep solid would. Atoms over 3.6 Å to the side of the first contact have a weaker friction, which takes up what would have spread sideways, unless the projectile has touched them or they're off their sites. Spin-polarised states are tried as atoms come loose, but only for H and for those with two or more unpaired electrons when free, and not always for fast ones, which can be taken out from 1 Å beyond a bond's length. If a trial's state is lower, and the atom or group that gains the moment is loose, that gets the difference back as motion, having been pulled back by too high a state. Otherwise the difference is lost. Whatever comes clear of the slab is taken out of the cell, and its energy is corrected for the rest of its way by calculating it and the slab apart. The run ends 60 fs after the last atom had 1 eV or was on its way out, or at a limit of time or steps. It goes on for up to 510 fs after the hardest collision while a halogen, or a projectile heavier than He, is driven in and most of the energy is potential, since it may then rebound. If a bond has changed, an atom other than H is over 2 Å from its place, or the slab has gained or lost an atom, it's then relaxed with its back held, which is a sudden quench.", "surface": "The slab was cut from the bulk crystal, with 7 atomic layers. The lowest 2 are held at the bulk's places. The cell is narrower than the usual one, in which the electrons converged too slowly. That should matter little, since He of this energy hardly moves W. For this impact it was thickened by 1.6 Å of its crystal. The cell is W₆₄, over 80 Å², and 11.1 Å thick. Here only 8 atoms count as its back, and the rest are free. In r²SCAN its top layer relaxed into the c(2×2) zigzag, with its atoms 0.28 Å to either side of their ideal places.", "known_errors": "This is one trajectory, and no yield or mean. The first collision changes smoothly with the aim and the energy, but what leaves and what damage stays can change wholly with a shift of a few tenths of an Å, as a real surface's vibrations would bring. The surface is undamaged, where one under a plasma is soon disordered. The electrons stay in their ground state, so an ion's neutralisation energy and any heating of the electrons are left out. Along the part of its path that lies no more than 1 Å outside the slab, Lindhard and Scharff's formula puts the projectile's loss to them at 0.2 eV (2% of its energy), which is only a rough guide for so slow an atom. The usual cells' sizes and frictions were tested with the learned potential NEP89 and a ZBL repulsion, on 780 impacts of Ar at 25 to 75 eV on 13 surfaces, against cells of about 800 to 1,500 atoms, which for the amorphous ones were wider but no deeper. The projectile's fate was the same in 97%, and the energy that it kept differed by a mean 0.4% of the impact's. Where either cell lost an atom off its top, both lost as many in about 70%. The counts of broken bonds differed by 28% of their mean. In r²SCAN this method passed our check against measured scattering and trapping of noble gases on Pt and W, which doesn't test damage or sputtering. For Xe of 4 to 14 eV on Pt(111), the 89 of 96 trajectories that left at the measured angles lost a mean 47% of their energy, against 53% measured at 800 K (Rettner, Barker and Bethune, Phys. Rev. Lett. 67, 2183 (1991), read off a later replot). Their mean error was 11% of the loss, and 34% of its larger changes, of which 94% had the right sign. That met the mark that we had set beforehand. Of He atoms of 8, 15 and 25 eV on W(100), in a narrower cell of 64 atoms with the c(2×2) reconstruction, 0 of 32, 4 of 32, 9 of 32 weren't reflected, which a thin slab and a short run overstate, against 1%, 6%, 20% measured (van Gorkum and Kornelsen, Radiat. Eff. 52, 25 (1980)). That met the mark that we had set beforehand.", "depths": "Depths count down from the host's top, which is the highest atom of its own elements in the slab at rest, outside any loose molecule, and are negative above that. Bonds are judged by distance.", "first_atoms_near_the_line_of_flight_in_r²SCAN": [{"atom": "W", "depth_Å": 0.0, "off_the_line_by_Å": 1.16, "bonded_to": "9 W", "its_shortest_bond_Å": 2.49, "Bader_charge_e": -0.11}, {"atom": "W", "depth_Å": 0.0, "off_the_line_by_Å": 1.63, "bonded_to": "9 W", "its_shortest_bond_Å": 2.49, "Bader_charge_e": -0.11}, {"atom": "W", "depth_Å": 1.5, "off_the_line_by_Å": 1.51, "bonded_to": "13 W", "its_shortest_bond_Å": 2.49, "Bader_charge_e": 0.07}, {"atom": "W", "depth_Å": 1.5, "off_the_line_by_Å": 1.74, "bonded_to": "13 W", "its_shortest_bond_Å": 2.49, "Bader_charge_e": 0.07}], "outcome_in_r²SCAN": "The He is reflected, and keeps 7.10 eV (88.8% of its energy). Nothing else leaves within 109 fs. No bond is left broken or new.", "the_trajectory_in_r²SCAN": {"fs": 109, "steps": 74, "the_projectile's_greatest_depth_Å": -0.5, "its_closest_approaches_Å": {"W": 1.35}, "what_came_clear": [{"what": "He", "through": "the top", "clear_after_fs": 46, "kinetic_energy_far_away_eV": 7.1, "degrees_from_the_normal": 34, "turned_by_degrees": 146, "cost_of_the_rest_of_its_way_when_taken_out_eV": -0.01}], "greatest_kinetic_energy_of_one_of_the_slab's_atoms_eV": {"W": {"in_the_trajectory": 0.47, "from_a_head-on_collision_of_two_free_atoms": 0.67}}, "where_the_energy_is_at_the_end_eV": {"the_motion_of_all_that_left": 7.1, "the_motion_of_all_that_stayed": 0.2, "potential_energy": 0.64, "taken_up_by_friction": 0.04, "lost_by_the_total's_error": 0.03}, "some_steps": {"columns": ["fs", "the projectile's depth, Å", "its kinetic energy, eV", "its nearest atom, Å", "the slab's kinetic energy, eV", "the potential energy, eV"], "rows": [[0.7, -3.32, 7.96, "W 3.52", 0.0, 0.04], [4.0, -2.67, 7.83, "W 2.92", 0.0, 0.17], [7.4, -2.02, 7.49, "W 2.33", 0.0, 0.5], [10.9, -1.38, 6.51, "W 1.80", 0.0, 1.49], [15.9, -0.66, 2.25, "W 1.42", 0.07, 5.71], [21.1, -0.52, 0.75, "W 1.35", 0.39, 6.92], [23.8, -0.69, 3.18, "W 1.53", 0.65, 4.18], [28.3, -1.2, 5.71, "W 2.04", 0.78, 1.53], [32.1, -1.73, 6.54, "W 2.46", 0.79, 0.69], [35.7, -2.26, 6.91, "W 2.97", 0.77, 0.33], [39.2, -2.8, 7.05, "W 3.36", 0.74, 0.21], [42.7, -3.33, 7.09, "W 3.66", 0.7, 0.19], [85.3, null, null, null, 0.25, 0.61]]}}, "the_hardest_collision": {"about": "The step with the greatest force on the projectile, before anything had left. Its potential energy counts from the slab at rest and the projectile far away, and is a single point in each method on r²SCAN's structures. ", "fs": 21.1, "depth_Å": -0.52, "nearest_atom": "W", "distance_Å": 1.35, "r²SCAN_force_eV_per_Å": 17.6, "the_projectile's_kinetic_energy_eV": 0.75, "potential_energy_eV": {"r²SCAN": 6.92, "r²SCAN+rVV10": 6.87, "PBEsol": 6.52, "RPBE": 7.34}, "the_methods'_spread": "0.82 eV, which is 10% of the impact's energy"}, "starting_structure": {"about": "36 atoms at and beneath the first contact, relaxed in r²SCAN. All places are in Cartesian Å, with x and y from the aim, and z from the host's top. The line of flight crosses x = y = 0 at z = 2.00.", "cell": [[0.0, 8.942, 0.0], [-8.942, -4.471, 0.0], [0.0, 0.0, 25.1]], "atoms": ["W -1.01 0.58 0.00", "W 1.20 -1.10 0.00", "W -3.27 -1.09 0.00", "W 3.46 0.58 0.00", "W 1.20 3.37 0.00", "W -1.01 -3.89 0.00", "W -3.27 3.38 0.00", "W 3.46 -3.89 0.00", "W 1.21 0.90 -1.50", "W -1.02 -1.41 -1.50", "W -1.02 3.06 -1.50", "W -3.26 0.90 -1.50", "W 3.45 -1.41 -1.50", "W 1.21 -3.57 -1.50", "W 3.45 3.06 -1.50", "W -3.26 -3.57 -1.50", "W -1.01 0.85 -3.10", "W 1.22 -1.36 -3.10", "W 1.22 3.11 -3.10", "W -3.25 -1.36 -3.10", "W 3.46 0.85 -3.10", "W -1.01 -3.63 -3.10", "W -3.25 3.11 -3.10", "W 3.46 -3.62 -3.10", "W 1.22 0.87 -4.66", "W -1.01 -1.37 -4.66", "W -1.01 3.10 -4.66", "W -3.25 0.87 -4.66", "W 3.46 -1.37 -4.66", "W 1.22 -3.61 -4.66", "W 3.46 3.10 -4.66", "W -3.25 -3.60 -4.66", "W -1.01 0.86 -6.27", "W 1.23 -1.37 -6.27", "W 1.23 3.10 -6.27", "W -3.24 -1.37 -6.27"]}, "run_times": ["r²SCAN relaxation in VASP, 3 runs (64 atoms): 2,251 to 3,655 s each on 32 vCPUs (AMD EPYC).", "single points of a free atom or molecule in VASP, in several spin states (r²SCAN) (1 atoms): 33 s on 16 vCPUs (AMD EPYC).", "a leg of a r²SCAN trajectory in VASP (65 atoms): 8,127 s on 32 vCPUs (AMD EPYC).", "single points in VASP (r²SCAN, r²SCAN+rVV10, PBEsol, RPBE), 2 runs (64 to 65 atoms): 1,292 to 1,456 s each on 32 vCPUs (AMD EPYC, Intel Xeon).", "single points of a free atom or molecule in VASP, in several spin states (r²SCAN, r²SCAN+rVV10, PBEsol, RPBE) (1 atoms): 79 s on 16 vCPUs (AMD EPYC).", "r²SCAN single point in VASP, with Bader's charges by critic2 (64 atoms): 726 s on 32 vCPUs (Intel Xeon)."]}